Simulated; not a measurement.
{"formula": "Ba2Mn(HPO4)2(H2PO4)2", "space_group": "P2_1/c", "property": "Bader charges", "method": {"name": "r²SCAN+U (U = 1.7 eV on Mn), with Bader's analysis of the density", "program": "our DFT code", "known_error": "In our tests on over 100 crystals, our DFT code's and VASP's mean charges of an element differed by 0.01 e in the median, and by about 0.3 e at most, in perchlorates, where our DFT code's match a calculation with all the electrons."}, "notes": ["Sites are numbered by element in the order of the structure's list, and are given only where an element's atoms differ by 0.05 e or more.", "A Bader charge is not an oxidation state: in a salt it's usually smaller, and in an alloy it also counts how the atoms share the space.", "Our own script averages the atoms' charges, and gives any maximum of the density on a bond between two like atoms of a non-metal or metalloid to those atoms.", "The remaining notes are on the crystal's structure and ground state.", "In our tests on oxides of divalent Mn or Ni, the gap in r²SCAN with a U was mostly too narrow, by up to 1.8 eV.", "r²SCAN+U can choose the wrong magnetic order, or give one to a crystal that really has none."], "caution": "The crystal's structure or ground state is in some doubt; see the notes after the results.", "values": {"mean_charges_e": {"Ba": 1.72, "Mn": 1.64, "H": 0.67, "P": 3.87, "O": -1.54}, "charges_of_unlike_sites_e": {"O1": -1.57, "O2": -1.56, "O3": -1.58, "O4": -1.49, "O5": -1.56, "O6": -1.56, "O7": -1.48, "O8": -1.48}, "mean_basin_volumes_Å3": {"Ba": 24.1, "Mn": 10.3, "H": 1.3, "P": 2.8, "O": 15.7}}, "structure": {"cell": {"a": 5.417, "b": 10.125, "c": 12.181, "beta": 99.88}, "sites": [["Ba", "4e", 0.133, 0.1498, 0.3226], ["Mn", "2a", 0, 0, 0], ["H", "4e", 0.2997, 0.5385, 0.0702], ["H", "4e", 0.3828, 0.6778, 0.7547], ["H", "4e", 0.4244, 0.1791, 0.0584], ["P", "4e", 0.2389, 0.7, 0.9477], ["P", "4e", 0.4194, 0.0116, 0.8069], ["O", "4e", 0.0784, 0.7168, 0.5106], ["O", "4e", 0.1603, 0.6953, 0.8225], ["O", "4e", 0.1824, 0.0106, 0.8573], ["O", "4e", 0.2386, 0.5514, 0.9872], ["O", "4e", 0.3504, 0.0501, 0.1195], ["O", "4e", 0.3801, 0.5584, 0.1937], ["O", "4e", 0.4746, 0.1627, 0.7868], ["O", "4e", 0.4745, 0.2382, 0.5212]], "relaxed_in": "r²SCAN+U (U = 1.7 eV on Mn)", "starting_structure": "a measured one from the Crystallography Open Database"}, "ground_state": {"method": "r²SCAN+U", "program": "our DFT code", "energy_above_hull_meV_per_atom": 0, "magnetic_order": "ferromagnetic", "kind_of_order_is_decided_in_this_method": false}, "notes_on_the_results": {"notes": ["The remaining notes are on the crystal's structure and ground state.", "The magnetic order is undecided, since the lowest states are too close to rank with confidence.", "The gap depends on the order: in r²SCAN+U and on the same k-points, another state, with opposed spins and no net moment, has a gap that is 0.12 eV wider."]}, "run_times": {"this_property": ["Our DFT code, r²SCAN+U single point with Bader charges (58 atoms, 72 k-points, spin-polarised): 2.4 min on 16 vCPUs (AMD EPYC)."]}}